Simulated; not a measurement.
{"material": "amorphous Nb₀.₉In₀.₁O₂.₄ on 4H-SiC", "family": "amorphous insulators on GaN and silicon carbide", "design": {"channel": "4H-SiC", "host": "Nb", "guest": "In", "share": 0.1, "nitrogen": 0}, "what": "one periodic stack of amorphous Nb₀.₉In₀.₁O₂.₄ and 4H-SiC(0001), with two interfaces", "formula": "In3Nb25C120H24O79Si120", "method": "Quenched from the melt with the learned potential PET-MAD, and partly relaxed in r²SCAN with the channel's inner planes held. The barriers use this stack's line-up, HSE06 edges for the channel, and dielectric-dependent PBE0 edges for the vibrating glass. The channel is two mirrored halves, whose backs are capped with hydrogen and face each other across a gap.", "check_against_measurements": {"summary": "Barriers for holes were compared with 18 photoemission values from three groups, mostly of simple oxides on GaN. A change of insulator within one group's values was 0.63 eV off, against 1.03 eV for predicting no change, but among the metal oxides alone it was hardly better than predicting no change. Barriers for electrons failed the same check (1.6 eV off, no better than no change), and oxynitrides, the interface's own dipole and the other properties are unchecked.", "properties": {"barrier for holes": {"bar": "missed, with an error in a change of 0.63 eV, where 0.5 was allowed and predicting no change gives 1.03", "least_change_taken_as_resolved": "0.65 eV"}}, "failed": {"barrier for electrons": "an error in a change of 1.63 eV, against a bar of 0.50 and 1.60 for predicting no change"}}, "known_limit": "Against 12 measured cases on GaN and SiC, ten of this method's conduction edges were within about 0.8 eV, as often high as low. MgO's was about 3 eV too low, and that of an oxide of Al and Ti 1.5 eV too high. So a change in the barrier for electrons between insulators was no better than predicting none.", "caveats": ["By our own rule, a cell is partly crystallised if its cations' strongest Bragg peak is over half a perfect crystal's. Glassy ones have 0.15 to 0.4 of it, and some lie between.", "The hybrid's gaps of these glasses can miss those of real films by about 2 eV either way. Silica's is 9.9 eV against a measured 8.9 (Afanas'ev and Stesmans, 2000), and MgO's barriers on GaN are 2.3 eV for holes and 0.1 for electrons, against a measured 1.2 and 2.8 (Supardan and colleagues, 2019)."], "quench_ps": 13.8, "partly_crystallised": false, "strongest_bragg_peak_of_the_cations": 0.255, "barriers_ev": {"electrons": 0.107, "holes": 1.987}, "r2scan_gap_at_one_k_point_ev": 2.075, "largest_force_left_ev_angstrom": 1.595, "structure_from_learned_potential": {"lattice_angstrom": [[9.228, 5.328, 0.0], [-9.228, 5.328, 0.0], [0.0, 0.0, 48.524]], "sites_fractional": [["Si", 0.9983, 0.4997, 0.5642], ["Si", 0.1674, 0.8344, 0.5646], ["Si", 0.001, 0.9982, 0.5668], ["Si", 0.1635, 0.3369, 0.5651], ["Si", 0.3351, 0.6698, 0.5647], ["Si", 0.3301, 0.1648, 0.5656], ["Si", 0.4969, 0.5018, 0.5651], ["Si", 0.6672, 0.8341, 0.5656], ["Si", 0.5045, 0.0054, 0.5655], ["Si", 0.6661, 0.3374, 0.5651], ["Si", 0.8301, 0.6655, 0.5655], ["Si", 0.8374, 0.1694, 0.5637], ["C", 0.1668, 0.6675, 0.5522], ["C", 0.3356, 0.0018, 0.552], ["C", 0.1647, 0.1677, 0.5531], ["C", 0.3316, 0.501, 0.5519], ["C", 0.5022, 0.8376, 0.5522], ["C", 0.4966, 0.3333, 0.5525], ["C", 0.6645, 0.6667, 0.5517], ["C", 0.8354, 0.9999, 0.5526], ["C", 0.6692, 0.1708, 0.5522], ["C", 0.8327, 0.5015, 0.5517], ["C", 0.999, 0.8329, 0.5522], ["C", 0.0003, 0.3356, 0.5504], ["Si", 0.1666, 0.6668, 0.5131], ["Si", 0.334, 0.0004, 0.5132], ["Si", 0.1659, 0.1666, 0.5136], ["Si", 0.333, 0.5, 0.5131], ["Si", 0.5005, 0.8343, 0.5132], ["Si", 0.4991, 0.3333, 0.5133], ["Si", 0.6662, 0.6666, 0.5131], ["Si", 0.834, 0.9995, 0.5134], ["Si", 0.667, 0.1675, 0.5132], ["Si", 0.8331, 0.5003, 0.513], ["Si", 0.9994, 0.8332, 0.5134], ["Si", 0.0002, 0.3337, 0.5124], ["C", 0.1667, 0.5, 0.5], ["C", 0.3333, 0.8333, 0.5], ["C", 0.1667, 1.0, 0.5], ["C", 0.3333, 0.3333, 0.5], ["C", 0.5, 0.6667, 0.5], ["C", 0.5, 0.1667, 0.5], ["C", 0.6667, 0.5, 0.5], ["C", 0.8333, 0.8333, 0.5], ["C", 0.6667, 1.0, 0.5], ["C", 0.8333, 0.3333, 0.5], ["C", 0.0, 0.6667, 0.5], ["C", 0.0, 0.1667, 0.5], ["Si", 0.1667, 0.5, 0.461], ["Si", 0.3333, 0.8333, 0.461], ["Si", 0.1667, 1.0, 0.461], ["Si", 0.3333, 0.3333, 0.461], ["Si", 0.5, 0.6667, 0.461], ["Si", 0.5, 0.1667, 0.461], ["Si", 0.6667, 0.5, 0.461], ["Si", 0.8333, 0.8333, 0.461], ["Si", 0.6667, 1.0, 0.461], ["Si", 0.8333, 0.3333, 0.461], ["Si", 0.0, 0.6667, 0.461], ["Si", 0.0, 0.1667, 0.461], ["C", 0.1667, 0.6667, 0.448], ["C", 0.3333, 0.0, 0.448], ["C", 0.1667, 0.1667, 0.448], ["C", 0.3333, 0.5, 0.448], ["C", 0.5, 0.8333, 0.448], ["C", 0.5, 0.3333, 0.448], ["C", 0.6667, 0.6667, 0.448], ["C", 0.8333, 0.0, 0.448], ["C", 0.6667, 0.1667, 0.448], ["C", 0.8333, 0.5, 0.448], ["C", 0.0, 0.8333, 0.448], ["C", 0.0, 0.3333, 0.448], ["Si", 0.1667, 0.6667, 0.4091], ["Si", 0.3333, 0.0, 0.4091], ["Si", 0.1667, 0.1667, 0.4091], ["Si", 0.3333, 0.5, 0.4091], ["Si", 0.5, 0.8333, 0.4091], ["Si", 0.5, 0.3333, 0.4091], ["Si", 0.6667, 0.6667, 0.4091], ["Si", 0.8333, 0.0, 0.4091], ["Si", 0.6667, 0.1667, 0.4091], ["Si", 0.8333, 0.5, 0.4091], ["Si", 0.0, 0.8333, 0.4091], ["Si", 0.0, 0.3333, 0.4091], ["C", 1.0, 0.5, 0.3962], ["C", 0.1667, 0.8333, 0.3962], ["C", 0.0, 0.0, 0.3962], ["C", 0.1667, 0.3333, 0.3962], ["C", 0.3333, 0.6667, 0.3962], ["C", 0.3333, 0.1667, 0.3962], ["C", 0.5, 0.5, 0.3962], ["C", 0.6667, 0.8333, 0.3962], ["C", 0.5, 1.0, 0.3962], ["C", 0.6667, 0.3333, 0.3962], ["C", 0.8333, 0.6667, 0.3962], ["C", 0.8333, 0.1667, 0.3962], ["Si", 1.0, 0.5, 0.3572], ["Si", 0.1667, 0.8333, 0.3572], ["Si", 0.0, 0.0, 0.3572], ["Si", 0.1667, 0.3333, 0.3572], ["Si", 0.3333, 0.6667, 0.3572], ["Si", 0.3333, 0.1667, 0.3572], ["Si", 0.5, 0.5, 0.3572], ["Si", 0.6667, 0.8333, 0.3572], ["Si", 0.5, 1.0, 0.3572], ["Si", 0.6667, 0.3333, 0.3572], ["Si", 0.8333, 0.6667, 0.3572], ["Si", 0.8333, 0.1667, 0.3572], ["C", 0.1667, 0.6667, 0.3442], ["C", 0.3333, 0.0, 0.3442], ["C", 0.1667, 0.1667, 0.3442], ["C", 0.3333, 0.5, 0.3442], ["C", 0.5, 0.8333, 0.3442], ["C", 0.5, 0.3333, 0.3442], ["C", 0.6667, 0.6667, 0.3442], ["C", 0.8333, 0.0, 0.3442], ["C", 0.6667, 0.1667, 0.3442], ["C", 0.8333, 0.5, 0.3442], ["C", 0.0, 0.8333, 0.3442], ["C", 0.0, 0.3333, 0.3442], ["H", 0.1667, 0.6667, 0.3222], ["H", 0.3333, 0.0, 0.3222], ["H", 0.1667, 0.1667, 0.3222], ["H", 0.3333, 0.5, 0.3222], ["H", 0.5, 0.8333, 0.3222], ["H", 0.5, 0.3333, 0.3222], ["H", 0.6667, 0.6667, 0.3222], ["H", 0.8333, 0.0, 0.3222], ["H", 0.6667, 0.1667, 0.3222], ["H", 0.8333, 0.5, 0.3222], ["H", 0.0, 0.8333, 0.3222], ["H", 0.0, 0.3333, 0.3222], ["Si", 0.0, 0.5077, 0.9986], ["Si", 0.1673, 0.8341, 0.0016], ["Si", 0.0012, 0.0057, 0.0005], ["Si", 0.1686, 0.3352, 0.0001], ["Si", 0.3321, 0.6643, 0.0009], ["Si", 0.3309, 0.1631, 0.9999], ["Si", 0.5006, 0.4968, 0.9984], ["Si", 0.6736, 0.8334, 0.9992], ["Si", 0.4961, 0.9999, 0.9985], ["Si", 0.6676, 0.3307, 0.9985], ["Si", 0.8257, 0.6586, 0.9998], ["Si", 0.8292, 0.1624, 0.9973], ["C", 0.1675, 0.6677, 0.0139], ["C", 0.3331, 0.9999, 0.0138], ["C", 0.1685, 0.1687, 0.0137], ["C", 0.3354, 0.4993, 0.0132], ["C", 0.5025, 0.8343, 0.0112], ["C", 0.4997, 0.3304, 0.0121], ["C", 0.6637, 0.6638, 0.013], ["C", 0.8338, 0.0017, 0.0133], ["C", 0.665, 0.164, 0.012], ["C", 0.8313, 0.497, 0.0134], ["C", 0.9959, 0.8319, 0.0121], ["C", 0.9982, 0.3346, 0.0106], ["Si", 0.1665, 0.6664, 0.0521], ["Si", 0.3339, 0.0004, 0.0521], ["Si", 0.1672, 0.1672, 0.052], ["Si", 0.3341, 0.4997, 0.0518], ["Si", 0.501, 0.8341, 0.051], ["Si", 0.5001, 0.333, 0.0512], ["Si", 0.6659, 0.6659, 0.0516], ["Si", 0.8333, 0.0006, 0.0517], ["Si", 0.6665, 0.1662, 0.051], ["Si", 0.8328, 0.4991, 0.0517], ["Si", 0.9986, 0.8328, 0.0514], ["Si", 0.999, 0.3334, 0.0507], ["C", 0.1667, 0.5, 0.0647], ["C", 0.3333, 0.8333, 0.0647], ["C", 0.1667, 1.0, 0.0647], ["C", 0.3333, 0.3333, 0.0647], ["C", 0.5, 0.6667, 0.0647], ["C", 0.5, 0.1667, 0.0647], ["C", 0.6667, 0.5, 0.0647], ["C", 0.8333, 0.8333, 0.0647], ["C", 0.6667, 1.0, 0.0647], ["C", 0.8333, 0.3333, 0.0647], ["C", 0.0, 0.6667, 0.0647], ["C", 0.0, 0.1667, 0.0647], ["Si", 0.1667, 0.5, 0.1038], ["Si", 0.3333, 0.8333, 0.1038], ["Si", 0.1667, 1.0, 0.1038], ["Si", 0.3333, 0.3333, 0.1038], ["Si", 0.5, 0.6667, 0.1038], ["Si", 0.5, 0.1667, 0.1038], ["Si", 0.6667, 0.5, 0.1038], ["Si", 0.8333, 0.8333, 0.1038], ["Si", 0.6667, 1.0, 0.1038], ["Si", 0.8333, 0.3333, 0.1038], ["Si", 0.0, 0.6667, 0.1038], ["Si", 0.0, 0.1667, 0.1038], ["C", 0.1667, 0.6667, 0.1168], ["C", 0.3333, 0.0, 0.1168], ["C", 0.1667, 0.1667, 0.1168], ["C", 0.3333, 0.5, 0.1168], ["C", 0.5, 0.8333, 0.1168], ["C", 0.5, 0.3333, 0.1168], ["C", 0.6667, 0.6667, 0.1168], ["C", 0.8333, 0.0, 0.1168], ["C", 0.6667, 0.1667, 0.1168], ["C", 0.8333, 0.5, 0.1168], ["C", 0.0, 0.8333, 0.1168], ["C", 0.0, 0.3333, 0.1168], ["Si", 0.1667, 0.6667, 0.1557], ["Si", 0.3333, 0.0, 0.1557], ["Si", 0.1667, 0.1667, 0.1557], ["Si", 0.3333, 0.5, 0.1557], ["Si", 0.5, 0.8333, 0.1557], ["Si", 0.5, 0.3333, 0.1557], ["Si", 0.6667, 0.6667, 0.1557], ["Si", 0.8333, 0.0, 0.1557], ["Si", 0.6667, 0.1667, 0.1557], ["Si", 0.8333, 0.5, 0.1557], ["Si", 0.0, 0.8333, 0.1557], ["Si", 0.0, 0.3333, 0.1557], ["C", 1.0, 0.5, 0.1685], ["C", 0.1667, 0.8333, 0.1685], ["C", 0.0, 0.0, 0.1685], ["C", 0.1667, 0.3333, 0.1685], ["C", 0.3333, 0.6667, 0.1685], ["C", 0.3333, 0.1667, 0.1685], ["C", 0.5, 0.5, 0.1685], ["C", 0.6667, 0.8333, 0.1685], ["C", 0.5, 1.0, 0.1685], ["C", 0.6667, 0.3333, 0.1685], ["C", 0.8333, 0.6667, 0.1685], ["C", 0.8333, 0.1667, 0.1685], ["Si", 1.0, 0.5, 0.2076], ["Si", 0.1667, 0.8333, 0.2076], ["Si", 0.0, 0.0, 0.2076], ["Si", 0.1667, 0.3333, 0.2076], ["Si", 0.3333, 0.6667, 0.2076], ["Si", 0.3333, 0.1667, 0.2076], ["Si", 0.5, 0.5, 0.2076], ["Si", 0.6667, 0.8333, 0.2076], ["Si", 0.5, 1.0, 0.2076], ["Si", 0.6667, 0.3333, 0.2076], ["Si", 0.8333, 0.6667, 0.2076], ["Si", 0.8333, 0.1667, 0.2076], ["C", 0.1667, 0.6667, 0.2206], ["C", 0.3333, 0.0, 0.2206], ["C", 0.1667, 0.1667, 0.2206], ["C", 0.3333, 0.5, 0.2206], ["C", 0.5, 0.8333, 0.2206], ["C", 0.5, 0.3333, 0.2206], ["C", 0.6667, 0.6667, 0.2206], ["C", 0.8333, 0.0, 0.2206], ["C", 0.6667, 0.1667, 0.2206], ["C", 0.8333, 0.5, 0.2206], ["C", 0.0, 0.8333, 0.2206], ["C", 0.0, 0.3333, 0.2206], ["H", 0.1667, 0.6667, 0.2426], ["H", 0.3333, 0.0, 0.2426], ["H", 0.1667, 0.1667, 0.2426], ["H", 0.3333, 0.5, 0.2426], ["H", 0.5, 0.8333, 0.2426], ["H", 0.5, 0.3333, 0.2426], ["H", 0.6667, 0.6667, 0.2426], ["H", 0.8333, 0.0, 0.2426], ["H", 0.6667, 0.1667, 0.2426], ["H", 0.8333, 0.5, 0.2426], ["H", 0.0, 0.8333, 0.2426], ["H", 0.0, 0.3333, 0.2426], ["O", 0.5811, 0.3054, 0.9149], ["Nb", 0.9896, 0.3336, 0.6211], ["O", 0.1715, 0.1463, 0.8167], ["Nb", 0.3016, 0.531, 0.9363], ["O", 0.1457, 0.3456, 0.5987], ["O", 0.4643, 0.0334, 0.9124], ["O", 0.8776, 0.181, 0.6943], ["Nb", 0.013, 0.1002, 0.6754], ["O", 0.0108, 0.4791, 0.6513], ["O", 0.0112, 0.0417, 0.9676], ["O", 0.8274, 0.4272, 0.6968], ["O", 0.9831, 0.7969, 0.8677], ["O", 0.7631, 0.2209, 0.6397], ["O", 0.5818, 0.113, 0.6782], ["Nb", 0.4658, 0.667, 0.6279], ["O", 0.1959, 0.4023, 0.8275], ["O", 0.0232, 0.2264, 0.7783], ["O", 0.6831, 0.9667, 0.9201], ["Nb", 0.5954, 0.7666, 0.8934], ["O", 0.7766, 0.5255, 0.652], ["O", 0.5061, 0.4909, 0.9649], ["O", 0.3935, 0.284, 0.8739], ["O", 0.5967, 0.5807, 0.9131], ["Nb", 0.3434, 0.4137, 0.8558], ["O", 0.9865, 0.3857, 0.7363], ["O", 0.1601, 0.3367, 0.8777], ["In", 0.4907, 0.5371, 0.7821], ["O", 0.6686, 0.3269, 0.965], ["O", 0.1554, 0.0759, 0.6566], ["O", 0.8077, 0.6304, 0.9668], ["O", 0.1755, 0.8476, 0.5979], ["O", 0.1778, 0.7906, 0.9192], ["O", 0.3522, 0.9883, 0.6432], ["O", 0.7875, 0.8324, 0.9023], ["O", 0.6275, 0.6457, 0.641], ["O", 0.7754, 0.069, 0.745], ["O", 0.1863, 0.3416, 0.9665], ["O", 0.3183, 0.6472, 0.9677], ["Nb", 0.7253, 0.0756, 0.8448], ["O", 0.0291, 0.7938, 0.6434], ["O", 0.4764, 0.004, 0.9649], ["O", 0.1215, 0.749, 0.8217], ["O", 0.8624, 0.2849, 0.9057], ["In", 0.6801, 0.1691, 0.9329], ["O", 0.3027, 0.9516, 0.8674], ["O", 0.9783, 0.8484, 0.7814], ["O", 0.9194, 0.2807, 0.8473], ["Nb", 0.1217, 0.8203, 0.7851], ["Nb", 0.5488, 0.0403, 0.6388], ["O", 0.4357, 0.3059, 0.7742], ["Nb", 0.6161, 0.4583, 0.6262], ["Nb", 0.1975, 0.9895, 0.6255], ["O", 0.0086, 0.9854, 0.601], ["Nb", 0.3117, 0.9685, 0.937], ["O", 0.524, 0.0245, 0.5993], ["O", 0.0033, 0.1249, 0.9208], ["O", 0.2898, 0.006, 0.7851], ["O", 0.4924, 0.313, 0.6452], ["Nb", 0.4566, 0.144, 0.8731], ["O", 0.8119, 0.1402, 0.9639], ["O", 0.1109, 0.6915, 0.7561], ["Nb", 0.9587, 0.5511, 0.7323], ["O", 0.0405, 0.2484, 0.6502], ["O", 0.8148, 0.6555, 0.5988], ["O", 0.8846, 0.0487, 0.8305], ["O", 0.7098, 0.8382, 0.9665], ["O", 0.6403, 0.0626, 0.8144], ["O", 0.1401, 0.4918, 0.9193], ["O", 0.8584, 0.1808, 0.5971], ["O", 0.1722, 0.8411, 0.9683], ["O", 0.0053, 0.5464, 0.9662], ["Nb", 0.9529, 0.1919, 0.7397], ["O", 0.3101, 0.1418, 0.9661], ["O", 0.3322, 0.5569, 0.6501], ["O", 0.3073, 0.3607, 0.9226], ["O", 0.6553, 0.3492, 0.5983], ["O", 0.6682, 0.8313, 0.599], ["Nb", 0.6453, 0.4745, 0.9346], ["O", 0.2364, 0.0716, 0.9179], ["Nb", 0.1778, 0.1852, 0.9389], ["O", 0.9918, 0.4845, 0.5977], ["O", 0.3477, 0.6732, 0.5979], ["O", 0.8429, 0.5495, 0.9193], ["O", 0.6402, 0.1674, 0.869], ["O", 0.5368, 0.8678, 0.6446], ["O", 0.4688, 0.5997, 0.8673], ["Nb", 0.1241, 0.77, 0.8606], ["O", 0.0498, 0.117, 0.7144], ["O", 0.0245, 0.6862, 0.6992], ["O", 0.0682, 0.5754, 0.8721], ["O", 0.4305, 0.394, 0.8237], ["O", 0.3092, 0.1413, 0.5993], ["Nb", 0.7751, 0.2569, 0.6789], ["O", 0.4632, 0.1689, 0.8336], ["O", 0.4314, 0.702, 0.9169], ["O", 0.8082, 0.5254, 0.7495], ["In", 0.8288, 0.8216, 0.625], ["Nb", 0.9661, 0.6198, 0.6634], ["Nb", 0.0104, 0.3811, 0.8818], ["O", 0.9562, 0.8398, 0.9358], ["Nb", 0.991, 0.6896, 0.9402], ["O", 0.8595, 0.9363, 0.6622], ["O", 0.4895, 0.5043, 0.5991], ["Nb", 0.3617, 0.1913, 0.8035], ["O", 0.6145, 0.8893, 0.8641], ["Nb", 0.043, 0.219, 0.8164], ["Nb", 0.8379, 0.9496, 0.936]]}, "structure_after_r2scan": {"lattice_angstrom": [[9.228, 5.328, 0.0], [-9.228, 5.328, 0.0], [0.0, 0.0, 48.524]], "sites_fractional": [["Si", 0.9971, 0.5003, 0.5646], ["Si", 0.1663, 0.8349, 0.5647], ["Si", 0.0002, 0.9987, 0.5666], ["Si", 0.1614, 0.3363, 0.5653], ["Si", 0.3339, 0.6701, 0.5645], ["Si", 0.3297, 0.1658, 0.5651], ["Si", 0.4956, 0.5022, 0.565], ["Si", 0.6651, 0.8346, 0.5651], ["Si", 0.5033, 0.0055, 0.5653], ["Si", 0.6654, 0.3386, 0.5651], ["Si", 0.8297, 0.6672, 0.5659], ["Si", 0.8352, 0.1686, 0.5634], ["C", 0.1655, 0.6678, 0.5526], ["C", 0.3344, 0.002, 0.5522], ["C", 0.164, 0.1684, 0.5532], ["C", 0.33, 0.5008, 0.5522], ["C", 0.5005, 0.8376, 0.552], ["C", 0.4961, 0.334, 0.5526], ["C", 0.6639, 0.6672, 0.552], ["C", 0.8345, 0.0001, 0.5526], ["C", 0.6682, 0.1716, 0.5523], ["C", 0.8326, 0.5029, 0.5522], ["C", 0.9986, 0.8336, 0.5525], ["C", 0.9987, 0.3359, 0.5508], ["Si", 0.1661, 0.6666, 0.5131], ["Si", 0.3336, 0.0002, 0.5131], ["Si", 0.1657, 0.1667, 0.5135], ["Si", 0.3325, 0.4997, 0.5131], ["Si", 0.5001, 0.8341, 0.5131], ["Si", 0.4989, 0.3332, 0.5132], ["Si", 0.666, 0.6665, 0.5132], ["Si", 0.8338, 0.9994, 0.5132], ["Si", 0.6668, 0.1676, 0.5131], ["Si", 0.8332, 0.5005, 0.5131], ["Si", 0.9992, 0.8331, 0.5133], ["Si", 0.9998, 0.3338, 0.5125], ["C", 0.1667, 0.5, 0.5], ["C", 0.3333, 0.8333, 0.5], ["C", 0.1667, 1.0, 0.5], ["C", 0.3333, 0.3333, 0.5], ["C", 0.5, 0.6667, 0.5], ["C", 0.5, 0.1667, 0.5], ["C", 0.6667, 0.5, 0.5], ["C", 0.8333, 0.8333, 0.5], ["C", 0.6667, 1.0, 0.5], ["C", 0.8333, 0.3333, 0.5], ["C", 0.0, 0.6667, 0.5], ["C", 0.0, 0.1667, 0.5], ["Si", 0.1667, 0.5, 0.461], ["Si", 0.3333, 0.8333, 0.461], ["Si", 0.1667, 1.0, 0.461], ["Si", 0.3333, 0.3333, 0.461], ["Si", 0.5, 0.6667, 0.461], ["Si", 0.5, 0.1667, 0.461], ["Si", 0.6667, 0.5, 0.461], ["Si", 0.8333, 0.8333, 0.461], ["Si", 0.6667, 1.0, 0.461], ["Si", 0.8333, 0.3333, 0.461], ["Si", 0.0, 0.6667, 0.461], ["Si", 0.0, 0.1667, 0.461], ["C", 0.1667, 0.6667, 0.448], ["C", 0.3333, 0.0, 0.448], ["C", 0.1667, 0.1667, 0.448], ["C", 0.3333, 0.5, 0.448], ["C", 0.5, 0.8333, 0.448], ["C", 0.5, 0.3333, 0.448], ["C", 0.6667, 0.6667, 0.448], ["C", 0.8333, 0.0, 0.448], ["C", 0.6667, 0.1667, 0.448], ["C", 0.8333, 0.5, 0.448], ["C", 0.0, 0.8333, 0.448], ["C", 0.0, 0.3333, 0.448], ["Si", 0.1667, 0.6667, 0.4091], ["Si", 0.3333, 0.0, 0.4091], ["Si", 0.1667, 0.1667, 0.4091], ["Si", 0.3333, 0.5, 0.4091], ["Si", 0.5, 0.8333, 0.4091], ["Si", 0.5, 0.3333, 0.4091], ["Si", 0.6667, 0.6667, 0.4091], ["Si", 0.8333, 0.0, 0.4091], ["Si", 0.6667, 0.1667, 0.4091], ["Si", 0.8333, 0.5, 0.4091], ["Si", 0.0, 0.8333, 0.4091], ["Si", 0.0, 0.3333, 0.4091], ["C", 1.0, 0.5, 0.3962], ["C", 0.1667, 0.8333, 0.3962], ["C", 0.0, 0.0, 0.3962], ["C", 0.1667, 0.3333, 0.3962], ["C", 0.3333, 0.6667, 0.3962], ["C", 0.3333, 0.1667, 0.3962], ["C", 0.5, 0.5, 0.3962], ["C", 0.6667, 0.8333, 0.3962], ["C", 0.5, 1.0, 0.3962], ["C", 0.6667, 0.3333, 0.3962], ["C", 0.8333, 0.6667, 0.3962], ["C", 0.8333, 0.1667, 0.3962], ["Si", 1.0, 0.5, 0.3572], ["Si", 0.1667, 0.8333, 0.3572], ["Si", 0.0, 0.0, 0.3572], ["Si", 0.1667, 0.3333, 0.3572], ["Si", 0.3333, 0.6667, 0.3572], ["Si", 0.3333, 0.1667, 0.3572], ["Si", 0.5, 0.5, 0.3572], ["Si", 0.6667, 0.8333, 0.3572], ["Si", 0.5, 1.0, 0.3572], ["Si", 0.6667, 0.3333, 0.3572], ["Si", 0.8333, 0.6667, 0.3572], ["Si", 0.8333, 0.1667, 0.3572], ["C", 0.1667, 0.6667, 0.3442], ["C", 0.3333, 0.0, 0.3442], ["C", 0.1667, 0.1667, 0.3442], ["C", 0.3333, 0.5, 0.3442], ["C", 0.5, 0.8333, 0.3442], ["C", 0.5, 0.3333, 0.3442], ["C", 0.6667, 0.6667, 0.3442], ["C", 0.8333, 0.0, 0.3442], ["C", 0.6667, 0.1667, 0.3442], ["C", 0.8333, 0.5, 0.3442], ["C", 0.0, 0.8333, 0.3442], ["C", 0.0, 0.3333, 0.3442], ["H", 0.1667, 0.6667, 0.3222], ["H", 0.3333, 0.0, 0.3222], ["H", 0.1667, 0.1667, 0.3222], ["H", 0.3333, 0.5, 0.3222], ["H", 0.5, 0.8333, 0.3222], ["H", 0.5, 0.3333, 0.3222], ["H", 0.6667, 0.6667, 0.3222], ["H", 0.8333, 0.0, 0.3222], ["H", 0.6667, 0.1667, 0.3222], ["H", 0.8333, 0.5, 0.3222], ["H", 0.0, 0.8333, 0.3222], ["H", 0.0, 0.3333, 0.3222], ["Si", 0.9999, 0.508, 0.9979], ["Si", 0.167, 0.8341, 0.0011], ["Si", 0.0005, 0.005, 0.0008], ["Si", 0.1686, 0.3345, 0.0002], ["Si", 0.3346, 0.6639, 0.0001], ["Si", 0.3297, 0.1622, 0.0003], ["Si", 0.4979, 0.4974, 0.9997], ["Si", 0.6732, 0.8345, 0.9995], ["Si", 0.4956, 0.9989, 0.9989], ["Si", 0.6657, 0.3322, 0.998], ["Si", 0.8264, 0.6605, 1.0], ["Si", 0.8309, 0.1634, 0.998], ["C", 0.1686, 0.6675, 0.0125], ["C", 0.3323, 0.9992, 0.0135], ["C", 0.1677, 0.1679, 0.0136], ["C", 0.3339, 0.4992, 0.0133], ["C", 0.5024, 0.8342, 0.0111], ["C", 0.4989, 0.3307, 0.0117], ["C", 0.6637, 0.6646, 0.0128], ["C", 0.8337, 0.0017, 0.0133], ["C", 0.6651, 0.1657, 0.0112], ["C", 0.831, 0.4973, 0.0126], ["C", 0.9966, 0.8321, 0.0117], ["C", 0.9989, 0.3357, 0.0101], ["Si", 0.1668, 0.6663, 0.0517], ["Si", 0.3335, 0.0, 0.0521], ["Si", 0.1671, 0.167, 0.0521], ["Si", 0.3336, 0.4998, 0.052], ["Si", 0.5008, 0.8338, 0.0512], ["Si", 0.5, 0.3327, 0.0514], ["Si", 0.666, 0.6662, 0.0517], ["Si", 0.8332, 0.0005, 0.0519], ["Si", 0.6665, 0.1667, 0.051], ["Si", 0.8327, 0.4989, 0.0515], ["Si", 0.9989, 0.8329, 0.0515], ["Si", 0.9994, 0.334, 0.0508], ["C", 0.1667, 0.5, 0.0647], ["C", 0.3333, 0.8333, 0.0647], ["C", 0.1667, 1.0, 0.0647], ["C", 0.3333, 0.3333, 0.0647], ["C", 0.5, 0.6667, 0.0647], ["C", 0.5, 0.1667, 0.0647], ["C", 0.6667, 0.5, 0.0647], ["C", 0.8333, 0.8333, 0.0647], ["C", 0.6667, 1.0, 0.0647], ["C", 0.8333, 0.3333, 0.0647], ["C", 0.0, 0.6667, 0.0647], ["C", 0.0, 0.1667, 0.0647], ["Si", 0.1667, 0.5, 0.1038], ["Si", 0.3333, 0.8333, 0.1038], ["Si", 0.1667, 1.0, 0.1038], ["Si", 0.3333, 0.3333, 0.1038], ["Si", 0.5, 0.6667, 0.1038], ["Si", 0.5, 0.1667, 0.1038], ["Si", 0.6667, 0.5, 0.1038], ["Si", 0.8333, 0.8333, 0.1038], ["Si", 0.6667, 1.0, 0.1038], ["Si", 0.8333, 0.3333, 0.1038], ["Si", 0.0, 0.6667, 0.1038], ["Si", 0.0, 0.1667, 0.1038], ["C", 0.1667, 0.6667, 0.1168], ["C", 0.3333, 0.0, 0.1168], ["C", 0.1667, 0.1667, 0.1168], ["C", 0.3333, 0.5, 0.1168], ["C", 0.5, 0.8333, 0.1168], ["C", 0.5, 0.3333, 0.1168], ["C", 0.6667, 0.6667, 0.1168], ["C", 0.8333, 0.0, 0.1168], ["C", 0.6667, 0.1667, 0.1168], ["C", 0.8333, 0.5, 0.1168], ["C", 0.0, 0.8333, 0.1168], ["C", 0.0, 0.3333, 0.1168], ["Si", 0.1667, 0.6667, 0.1557], ["Si", 0.3333, 0.0, 0.1557], ["Si", 0.1667, 0.1667, 0.1557], ["Si", 0.3333, 0.5, 0.1557], ["Si", 0.5, 0.8333, 0.1557], ["Si", 0.5, 0.3333, 0.1557], ["Si", 0.6667, 0.6667, 0.1557], ["Si", 0.8333, 0.0, 0.1557], ["Si", 0.6667, 0.1667, 0.1557], ["Si", 0.8333, 0.5, 0.1557], ["Si", 0.0, 0.8333, 0.1557], ["Si", 0.0, 0.3333, 0.1557], ["C", 1.0, 0.5, 0.1685], ["C", 0.1667, 0.8333, 0.1685], ["C", 0.0, 0.0, 0.1685], ["C", 0.1667, 0.3333, 0.1685], ["C", 0.3333, 0.6667, 0.1685], ["C", 0.3333, 0.1667, 0.1685], ["C", 0.5, 0.5, 0.1685], ["C", 0.6667, 0.8333, 0.1685], ["C", 0.5, 1.0, 0.1685], ["C", 0.6667, 0.3333, 0.1685], ["C", 0.8333, 0.6667, 0.1685], ["C", 0.8333, 0.1667, 0.1685], ["Si", 1.0, 0.5, 0.2076], ["Si", 0.1667, 0.8333, 0.2076], ["Si", 0.0, 0.0, 0.2076], ["Si", 0.1667, 0.3333, 0.2076], ["Si", 0.3333, 0.6667, 0.2076], ["Si", 0.3333, 0.1667, 0.2076], ["Si", 0.5, 0.5, 0.2076], ["Si", 0.6667, 0.8333, 0.2076], ["Si", 0.5, 1.0, 0.2076], ["Si", 0.6667, 0.3333, 0.2076], ["Si", 0.8333, 0.6667, 0.2076], ["Si", 0.8333, 0.1667, 0.2076], ["C", 0.1667, 0.6667, 0.2206], ["C", 0.3333, 0.0, 0.2206], ["C", 0.1667, 0.1667, 0.2206], ["C", 0.3333, 0.5, 0.2206], ["C", 0.5, 0.8333, 0.2206], ["C", 0.5, 0.3333, 0.2206], ["C", 0.6667, 0.6667, 0.2206], ["C", 0.8333, 0.0, 0.2206], ["C", 0.6667, 0.1667, 0.2206], ["C", 0.8333, 0.5, 0.2206], ["C", 0.0, 0.8333, 0.2206], ["C", 0.0, 0.3333, 0.2206], ["H", 0.1667, 0.6667, 0.2426], ["H", 0.3333, 0.0, 0.2426], ["H", 0.1667, 0.1667, 0.2426], ["H", 0.3333, 0.5, 0.2426], ["H", 0.5, 0.8333, 0.2426], ["H", 0.5, 0.3333, 0.2426], ["H", 0.6667, 0.6667, 0.2426], ["H", 0.8333, 0.0, 0.2426], ["H", 0.6667, 0.1667, 0.2426], ["H", 0.8333, 0.5, 0.2426], ["H", 0.0, 0.8333, 0.2426], ["H", 0.0, 0.3333, 0.2426], ["O", 0.5625, 0.3307, 0.9115], ["Nb", 0.9783, 0.3296, 0.6207], ["O", 0.1966, 0.2051, 0.8224], ["Nb", 0.3553, 0.5504, 0.9352], ["O", 0.1372, 0.3413, 0.5991], ["O", 0.4855, 0.0707, 0.9146], ["O", 0.8769, 0.2079, 0.6979], ["Nb", 0.0186, 0.112, 0.6755], ["O", 0.9774, 0.4638, 0.6566], ["O", 0.0089, 0.0378, 0.9674], ["O", 0.7799, 0.4173, 0.7023], ["O", 0.0083, 0.8319, 0.8732], ["O", 0.7595, 0.2245, 0.6392], ["O", 0.5872, 0.1208, 0.6776], ["Nb", 0.462, 0.6709, 0.6276], ["O", 0.221, 0.457, 0.8246], ["O", 0.0358, 0.2623, 0.7787], ["O", 0.6926, 0.9794, 0.9194], ["Nb", 0.5988, 0.7965, 0.8922], ["O", 0.7759, 0.5439, 0.6544], ["O", 0.4963, 0.4916, 0.9655], ["O", 0.4151, 0.3182, 0.8674], ["O", 0.5555, 0.5883, 0.919], ["Nb", 0.3538, 0.4442, 0.8514], ["O", 0.94, 0.3949, 0.7414], ["O", 0.1852, 0.3624, 0.8736], ["In", 0.5836, 0.4953, 0.7807], ["O", 0.6612, 0.3322, 0.9632], ["O", 0.1534, 0.0818, 0.6568], ["O", 0.8096, 0.6381, 0.9664], ["O", 0.1728, 0.849, 0.5984], ["O", 0.1801, 0.8007, 0.9172], ["O", 0.356, 0.0027, 0.643], ["O", 0.7748, 0.8218, 0.9032], ["O", 0.6268, 0.6541, 0.6409], ["O", 0.7911, 0.0636, 0.748], ["O", 0.1897, 0.3366, 0.9666], ["O", 0.3392, 0.6492, 0.9664], ["Nb", 0.7481, 0.1176, 0.8445], ["O", 0.0419, 0.7963, 0.6465], ["O", 0.4762, 0.0017, 0.965], ["O", 0.134, 0.7595, 0.8295], ["O", 0.8705, 0.3002, 0.9065], ["In", 0.6928, 0.1722, 0.935], ["O", 0.3236, 0.9845, 0.8707], ["O", 0.9181, 0.7935, 0.7979], ["O", 0.9432, 0.3149, 0.8476], ["Nb", 0.0811, 0.7984, 0.7947], ["Nb", 0.5511, 0.0457, 0.6383], ["O", 0.4413, 0.2868, 0.771], ["Nb", 0.6191, 0.4682, 0.6256], ["Nb", 0.1981, 0.9942, 0.6247], ["O", 0.0094, 0.9885, 0.6014], ["Nb", 0.3169, 0.9782, 0.9381], ["O", 0.5222, 0.0249, 0.5992], ["O", 0.0044, 0.1271, 0.9202], ["O", 0.225, 0.9948, 0.7877], ["O", 0.4983, 0.3267, 0.6457], ["Nb", 0.471, 0.1789, 0.878], ["O", 0.8189, 0.1422, 0.9642], ["O", 0.0419, 0.6692, 0.7635], ["Nb", 0.9041, 0.5457, 0.7361], ["O", 0.0371, 0.2568, 0.6515], ["O", 0.8167, 0.6627, 0.5996], ["O", 0.9005, 0.0847, 0.8284], ["O", 0.7085, 0.8412, 0.966], ["O", 0.6644, 0.1102, 0.8143], ["O", 0.1726, 0.4916, 0.9189], ["O", 0.8528, 0.1763, 0.5973], ["O", 0.1712, 0.8425, 0.967], ["O", 0.0025, 0.5484, 0.9648], ["Nb", 0.9518, 0.2104, 0.7399], ["O", 0.3103, 0.1389, 0.9659], ["O", 0.3288, 0.5601, 0.6502], ["O", 0.3118, 0.3548, 0.9221], ["O", 0.6567, 0.3557, 0.5985], ["O", 0.6639, 0.835, 0.5987], ["Nb", 0.6382, 0.4826, 0.9354], ["O", 0.245, 0.0783, 0.9177], ["Nb", 0.1784, 0.1896, 0.9395], ["O", 0.9891, 0.4846, 0.5988], ["O", 0.3437, 0.6738, 0.5979], ["O", 0.8286, 0.5594, 0.9188], ["O", 0.6454, 0.206, 0.8672], ["O", 0.535, 0.8711, 0.6446], ["O", 0.4788, 0.6251, 0.8651], ["Nb", 0.1458, 0.7975, 0.8696], ["O", 0.0546, 0.1448, 0.7155], ["O", 0.9959, 0.6732, 0.7055], ["O", 0.0674, 0.5886, 0.8779], ["O", 0.4713, 0.4424, 0.8153], ["O", 0.3096, 0.1448, 0.5993], ["Nb", 0.774, 0.2758, 0.6794], ["O", 0.4457, 0.1694, 0.8296], ["O", 0.4293, 0.7297, 0.9139], ["O", 0.742, 0.5404, 0.7543], ["In", 0.8233, 0.8323, 0.6246], ["Nb", 0.9594, 0.6256, 0.6663], ["Nb", 0.0386, 0.4087, 0.8877], ["O", 0.9596, 0.8451, 0.9344], ["Nb", 0.9895, 0.6922, 0.9397], ["O", 0.8617, 0.9489, 0.6628], ["O", 0.4879, 0.5054, 0.5993], ["Nb", 0.3426, 0.1839, 0.803], ["O", 0.6366, 0.9306, 0.8637], ["Nb", 0.0559, 0.2663, 0.8173], ["Nb", 0.8418, 0.9509, 0.9367]]}, "definitions": "The barrier for holes is the channel's valence edge less the insulator's, and that for electrons is the insulator's conduction edge less the channel's. By our own rule, the glass's valence edge passes over one filled level for every 20 anions, which in oxides usually puts it 0.2 to 0.7 eV under the highest, and with nitrogen can put it further. Its conduction edge passes over up to as many empty levels that are spread over fewer than ten atoms.", "run_times": ["r²SCAN and HSE06 on the channel's crystal (8 atoms): 8 s on 16 vCPUs (Intel Xeon).", "melt, quench and vibrations of the glass with PET-MAD, 6 runs (102 atoms): 1,873 to 2,025 s each on 4 vCPUs (AMD EPYC).", "r²SCAN relaxation of the glass in the DFT code, 6 runs (102 atoms): 203 to 1,631 s each on 16 vCPUs (Intel Xeon).", "levels of the glass in the DFT code, once with HSE06 and twice with dielectric-dependent PBE0, 6 runs (102 atoms): 338 to 811 s each on 16 vCPUs (AMD EPYC, Intel Xeon).", "melt and quench of the insulator on the channel with PET-MAD, 10 runs (275 atoms): 1,117 to 1,747 s each on 16 vCPUs (AMD EPYC, Intel Xeon).", "r²SCAN relaxation of the stack in the DFT code, 10 runs (371 atoms): 229 to 821 s each on 16 vCPUs (AMD EPYC, Intel Xeon)."]}